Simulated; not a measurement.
{"formula": "Mg2Zr5O12", "space_group": "P-1", "property": "band gap under pressure", "method": {"name": "r²SCAN, from cells of slightly less and more volume with the shape and atoms relaxed, at 0 K", "program": "dft", "known_error": "In our tests of r²SCAN on nine mostly stiff crystals without moments, the gap's dE/d ln V was on average 1.0 eV from the measured one and its dE/dP 7 meV per GPa, though a soft crystal's error per GPa can be many times that."}, "notes": ["The remaining notes are on the crystal's structure and ground state.", "The gap in r²SCAN is typically 20 to 30% too narrow, by our tests."], "structure": {"cell": {"a": 6.071, "b": 6.171, "c": 12.417, "alpha": 99.52, "beta": 99.45, "gamma": 98.89}, "sites": [["Mg", "2i", 0.0965, 0.1372, 0.4097], ["Mg", "2i", 0.3614, 0.6789, 0.9538], ["Zr", "2i", 0.1135, 0.1457, 0.9116], ["Zr", "2i", 0.1784, 0.3908, 0.6808], ["Zr", "2i", 0.2011, 0.3858, 0.1798], ["Zr", "2i", 0.3646, 0.6998, 0.4491], ["Zr", "2i", 0.4868, 0.9929, 0.7523], ["O", "2i", 0.0529, 0.413, 0.8356], ["O", "2i", 0.0727, 0.8129, 0.4594], ["O", "2i", 0.0786, 0.8197, 0.9565], ["O", "2i", 0.0868, 0.4187, 0.3397], ["O", "2i", 0.1635, 0.064, 0.7106], ["O", "2i", 0.189, 0.0531, 0.1909], ["O", "2i", 0.3136, 0.421, 0.039], ["O", "2i", 0.3278, 0.4511, 0.5473], ["O", "2i", 0.4101, 0.674, 0.7813], ["O", "2i", 0.4265, 0.6816, 0.2847], ["O", "2i", 0.4347, 0.0829, 0.4101], ["O", "2i", 0.441, 0.1098, 0.9092]], "relaxed_in": "r²SCAN", "starting_structure": "a calculated one from the Materials Project"}, "values": {"gap_slope_with_pressure_meV_per_GPa": 7.8, "gap_slope_with_log_volume_eV": -1.43, "least_direct_gap_slope_with_log_volume_eV": -1.61, "hydrostatic_bulk_modulus_GPa": 184}, "ground_state": {"method": "r²SCAN", "program": "dft", "energy_above_hull_meV_per_atom": 44, "band_gap_eV": 4.57, "magnetic_order": "none"}, "notes_on_the_results": {"notes": ["With 2% less and more volume (steps of 0.02 in ln V), and the shape and atoms relaxed, the pressure changes by +3.85 and −3.50 GPa, which is a bulk modulus of 184 GPa. Each 1% of volume changes a by 0.35%, b by 0.28% and c by 0.33%, and the angles too.", "The r²SCAN gap changes by +29 meV when squeezed and by −28 meV when stretched, so dE/d ln V is −1.43 eV and dE/dP is 7.8 meV per GPa.", "The least direct gap changes by +32 meV when squeezed and by −32 meV when stretched, so its dE/d ln V is −1.61 eV and its dE/dP is 8.8 meV per GPa."]}, "run_times": {"this_property": ["r²SCAN relaxation in a fixed cell, 11 runs (38 atoms, 108 k-points): from 53 s (3 steps) to 1.7 min (6 steps) on 16 vCPUs (AMD EPYC), summing to 14 min.", "r²SCAN single point with band energies, 3 runs (38 atoms, 24 k-points, bands at 52 k-points): 18 to 22 s each on 16 vCPUs (AMD EPYC), summing to 60 s.", "Together these used 3.9 vCPU-hours."]}}